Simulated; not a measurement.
{"formula": "Zr3N4", "space_group": "Pnma", "property": "large polarons", "method": {"name": "r²SCAN, by Fröhlich's model and Feynman's solution of it, from the band masses, the Born charges and the vibrations at Γ", "program": "dft", "known_error": "In our tests on six simple semiconductors and halides, the electrons' coupling lay within 20% of the value that follows from measurements in five (listed by Devreese, arXiv:cond-mat/0004497) and was half of it in CuCl (whose measured phonon we took from memory), and holes, edges of d or f bands and compounds of Pb, Bi or Po weren't tested."}, "notes": ["Masses are in electron masses, at the polar phonons' energy from each band edge, and α is the Fröhlich coupling. The model leaves out short-range forces, which can trap a carrier whatever its α.", "Here k is in the reciprocal vectors of the cell that is given.", "The remaining notes are on the crystal's structure and ground state.", "The gap in r²SCAN is typically 20 to 30% too narrow, by our tests."], "caution": "Some of these results are doubtful; see the notes after them.", "structure": {"cell": {"a": 9.798, "b": 3.282, "c": 10.818}, "sites": [["Zr", "4c", 0.0691, 0.25, 0.1249], ["Zr", "4c", 0.1069, 0.25, 0.5936], ["Zr", "4c", 0.2308, 0.25, 0.8529], ["N", "4c", 0.0059, 0.25, 0.7745], ["N", "4c", 0.2625, 0.25, 0.2151], ["N", "4c", 0.3568, 0.25, 0.4818], ["N", "4c", 0.397, 0.25, 0.9723]], "relaxed_in": "r²SCAN", "starting_structure": "a calculated one from the Materials Project"}, "values": {"electron_frohlich_coupling": null, "electron_polaron_binding_meV": null, "electron_polaron_mass_m_e": null, "hole_frohlich_coupling": 1.09, "hole_polaron_binding_meV": 80, "hole_polaron_mass_m_e": 1.1, "mean_longitudinal_polar_phonon_meV": 73}, "ground_state": {"method": "r²SCAN", "program": "dft", "energy_above_hull_meV_per_atom": 0, "magnetic_order": "none"}, "notes_on_the_results": {"notes": ["ε∞ is 9.66 and ε₀ is 57.0, and 1/ε∞ − 1/ε₀, as a mean over directions, is 0.0859. The longitudinal polar modes that screen most lie between 52 and 93 meV.", "Electrons, at a point near k = (0.11, 0, 0.33): the conductivity mass is 1.6, and α uses ⟨√m⟩² = 3.3. Summed over the polar modes, α is 2.22, and with a mean phonon of 72 meV the length √(ħ/2mω) is 4.0 Å. The polaron is bound by 164 meV, and its mass is 3.6. With the band's anisotropy, the coupling adds to the polaron's mass, to first order, as α = 3.89 would in a round band. By direction and band, the masses run from about 0.76 to 48 or more, so one mass stands for them only roughly. So heavy a carrier, with so short a length, may really be a small polaron, which this model doesn't describe. The band is no ellipsoid, and by a rough estimate its warping could change the polaron's mass by a tenth to a fifth. None of these numbers for the electrons counts as a value, since in some directions their band turns back short of the energy at which its mass is fitted, so that the fitted masses jump from one direction to the next, and since in r²SCAN another valley at the zone-boundary point k = (0.5, 0, 0.5), or a flat stretch of the band, lies within 0.05 eV of their edge, and the model leaves that out.", "Holes, at Γ: the conductivity mass is 0.89, and α uses ⟨√m⟩² = 0.84. Summed over the polar modes, α is 1.09, and with a mean phonon of 73 meV the length √(ħ/2mω) is 7.9 Å. The polaron is bound by 80.4 meV, and its mass is 1.1. With the band's anisotropy, the coupling adds to the polaron's mass, to first order, as α = 1.21 would in a round band. By direction and band, the masses run from about 0.50 to 1.7 or more, so one mass stands for them only roughly.", "Each band within 0.12 eV of an edge is calculated out to 0.4 Å⁻¹ from it, and interpolated smoothly between the calculated directions. The conductivity mass is from the carriers' mean squared speed in those bands, by Boltzmann's weights. Their kT is set to two fifths of the phonons' energy, so that a parabolic band's current would be carried at that energy.", "For the coupling and the range of masses, a band is taken as a parabola in each direction, which understates α and the polaron's mass where it flattens further out. Where it doesn't reach the phonons' energy, the parabola is fitted where it comes nearest to that, and is rough. In the coupling, a split-off band counts by its Boltzmann factor at 300 K, or is left out if it's over 0.04 eV away and flat in some direction. A polaron's mass is the conductivity mass times the factor that Feynman's whole solution gives for the ellipsoid that best fits its band.", "With so narrow a calculated gap, ε∞ and a light band's mass can be far off, and the polarons' values with them."]}, "run_times": {"this_property": ["r²SCAN DFPT Γ-point phonons, permittivity and Born charges with their ground state (28 atoms, 84 k-points, 576-point k-mesh for the field's response in a reduced basis): 26 min on 16 vCPUs (Intel Xeon).", "r²SCAN single point with band energies, 2 runs (28 atoms, 32 k-points): 15 s (bands at 56 k-points) and 54 s (bands at 197 k-points) on 16 vCPUs.", "r²SCAN single point with band energies, 3 runs (28 atoms, 32 k-points): from 16 s to 19 s (both of those: bands at 4 k-points) on 4 vCPUs (Intel Xeon), summing to 53 s.", "Together these used 7.3 vCPU-hours."]}}